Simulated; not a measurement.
{"title": "Diffusion of Ir through Re, by vacancies", "series": ["Guests in Re, on the host's site", "Ir in elemental metals, on the host's site"], "method": "Plane-wave PAW DFT in our DFT code, in a neutral periodic cell of the ideal crystal, of fixed size, at 0 K, with no zero-point energy or spin–orbit coupling. The learned potential PET-OMat-S 1.0 proposed starting structures, and gives none of the values. r²SCAN relaxed them with quicker settings: a 2×2×2 k-mesh, a smearing of 0.2 eV, coarser grids, larger cores for a host's late metals, and plane waves that fade out around 390 eV. r²SCAN's energies are single points at those structures, on a 6×6×5 mesh (interpolated from a coarser one) with that cutoff at 570 eV and a search for lower electronic and magnetic states, and are extrapolated from a smearing of 0.1 eV to none. PBEsol, RPBE and optB86b-vdW gave single points on the coarse mesh, with spin only where r²SCAN has moments and with those structures stretched to each one's own lattice, and take r²SCAN's correction for the mesh.", "search": "The potential found 8 forms and tried 24 paths between them. r²SCAN then made 9 relaxations, screened the saddles that could matter by single points, and made 4 climbing-image elastic bands, from bent starts. No saddle's vibrations were calculated. The search allows one vacancy, within 5.0 Å of the guest, and at most one host atom on a wrong site, so it leaves out clusters of vacancies. This is diffusion through the perfect lattice, while in a real film grain boundaries are often much faster.", "definitions": "The migration barrier is the highest saddle of the lowest path found on which the guest can travel without end, over the defect's lowest form. The pair has to travel as a whole, so the vacancy must also get round the guest, or leave it and come back. A binding energy is positive where the two attract. The activation energies are the highest saddle over the lone guest on its site, with and without the cost of making the vacancy, and hold at low temperature while few guests are paired. But where a vacancy costs less than the binding energy, most guests on these sites are paired in equilibrium, so the one with equilibrium vacancies counts from the pair, and equals the migration barrier. Clusters aren't allowed for. A guest that prefers another sort of site has to pay that difference too. A removed host atom joins the host. A relaxation volume is by how much the defect would swell the crystal at a fixed shape (which the bulk modulus also assumes), and directions are on the conventional cell's three axes.", "known_errors": "Against measurements, the main method's activation energies were 7% off on average (0.23 eV, and at worst 32% too low, for Pt in Pt) for self-diffusion in 9 metals, and 6% off on average (0.22 eV, and at worst 17% too high, for Al in Zr) for 14 solutes in Ni, W, Ti and Zr. Differences between guests in one host were off by 0.28 eV, which is 74% of their mean size, and 10 of the 11 over 0.3 eV had the right sign. That misses our mark for the differences. The barrier wasn't checked apart from the other terms. In tests, a final mesh 1.6 times as dense moved 9 barriers by 0.01 eV on average (0.4% of their size, and 0.03 eV at most), and 21 vacancies' formation energies by 0.03 eV on average (1.4% of their size, and 0.13 eV at most). Cells of twice the size moved 14 barriers by 0.09 eV on average (3.0% of their size, and 0.39 eV at most), and 12 vacancies' formation energies by 0.07 eV on average (2.3% of their size, and 0.29 eV at most). VASP in our DFT code's place moved 7 barriers by 0.01 eV on average (0.3% of their size, and 0.02 eV at most), and 4 vacancies' formation energies by 0.01 eV on average (0.3% of their size, and 0.02 eV at most). The search can miss a lower path or form. Of 53 routes that a test searched again, twice as hard and with other potentials, 4 ended with a saddle or a resting form over 0.1 eV lower, and 2 with one that much higher, by up to 23% of the barrier. Binding energies are less sure in proportion. The denser mesh moved 7 of them by 0.03 eV on average (9% of their size, and 0.06 eV at most), and the larger cells moved 10 by 0.04 eV (10%, and 0.14 eV at most).", "host": {"name": "Re", "structure": "hexagonal close-packed", "space_group": "P6_3/mmc (194)", "r²SCAN lattice constants, Å": [2.759, 2.759, 4.46], "r²SCAN bulk modulus, GPa": 387, "supercell": "96 sites, at least 11.04 Å from their images"}, "values": {"migration barrier, eV": {"r²SCAN": 2.45, "PBEsol": 2.49, "RPBE": 2.26, "optB86b-vdW": 2.35}, "vacancy's formation energy, eV": {"r²SCAN": 3.25, "PBEsol": 3.49, "RPBE": 3.13, "optB86b-vdW": 3.34}, "activation energy with equilibrium vacancies, eV": {"r²SCAN": 5.67, "PBEsol": 5.94, "RPBE": 5.35, "optB86b-vdW": 5.63}, "binding energy of the lowest pair, eV": {"r²SCAN": 0.04, "PBEsol": 0.05, "RPBE": 0.04, "optB86b-vdW": 0.05}, "activation energy at a fixed concentration of vacancies, eV": {"r²SCAN": 2.41, "PBEsol": 2.45, "RPBE": 2.22, "optB86b-vdW": 2.3}, "r²SCAN binding energy of a pair 4.78 Å apart, partly with the quicker settings, eV": 0.0, "the path's highest hop that moves the guest": {"in which": "the guest moves 2.69 Å", "its top over the lowest pair, eV": {"r²SCAN": 2.45, "PBEsol": 2.49, "RPBE": 2.26, "optB86b-vdW": 2.35}}, "directions": "That barrier is for travel in all three dimensions.", "agreement": "r²SCAN, PBEsol, RPBE and optB86b-vdW put the migration barrier from 2.26 to 2.49 eV, a spread of 9% of r²SCAN's value."}, "rates": {"about": "Each is log₁₀ of a rate in s⁻¹, as ν exp(−E/kT) with that functional's energy. ν is 2.9 THz, the frequency in a sine-shaped well of the limiting hop's r²SCAN height, length and mass. That leaves out the entropy and the number of equivalent hops, which can add two or more decades, and an error of 0.1 eV is 0.75 decades at 400 °C.", "one pair's passages over the highest saddle": {"100 °C": {"r²SCAN": -20.7, "PBEsol": -21.2, "RPBE": -18.0, "optB86b-vdW": -19.3}, "400 °C": {"r²SCAN": -5.9, "PBEsol": -6.2, "RPBE": -4.4, "optB86b-vdW": -5.1}, "800 °C": {"r²SCAN": 0.9, "PBEsol": 0.8, "RPBE": 1.9, "optB86b-vdW": 1.4}}, "one guest atom's, with equilibrium vacancies": {"100 °C": {"r²SCAN": -64.1, "PBEsol": -67.8, "RPBE": -59.8, "optB86b-vdW": -63.6}, "400 °C": {"r²SCAN": -30.0, "PBEsol": -32.0, "RPBE": -27.6, "optB86b-vdW": -29.7}, "800 °C": {"r²SCAN": -14.1, "PBEsol": -15.4, "RPBE": -12.7, "optB86b-vdW": -14.0}}}, "the lowest form, in r²SCAN": {"form": "The guest is on a site of Re, 0.01 Å from its centre. Empty site: Re (3.9 Å from the guest).", "guest's nearest atoms' distances, Å": {"Re": [2.71, 2.71, 2.72, 2.73, 2.74, 2.74, 2.74, 2.75, 2.75, 2.75, 2.75, 2.75]}, "guest's Bader charge, e": -0.81, "guest's Bader volume, Å³": 16.0, "guest's moment, μB": 0.0, "relaxation volume, Å³": -5.6, "atoms around the guest (x y z from it, Å)": "Re 0.01 1.59 -2.19; Re 1.39 -0.79 -2.19; Re -1.38 -0.80 2.20; Re -1.37 -0.80 -2.23; Re 0.04 1.62 2.21; Re 1.43 -0.78 2.21; Re 1.40 2.36 0.02; Re 2.74 0.03 0.02; Re -1.36 2.39 -0.01; Re -2.75 -0.02 -0.01; Re -1.39 -2.38 -0.01; Re 1.39 -2.38 -0.01"}, "the highest saddle, in r²SCAN": {"on a hop in which": "the guest moves 2.69 Å", "guest's nearest atoms' distances, Å": {"Re": [2.55, 2.55, 2.55, 2.55, 3.01, 3.01, 3.01, 3.01]}, "guest's Bader charge, e": -0.66, "guest's Bader volume, Å³": 19.6, "guest's moment, μB": 0.0, "relaxation volume, Å³": -2.7, "atoms around the guest (x y z from it, Å)": "Re -0.76 2.12 1.21; Re -2.21 -0.40 1.21; Re 2.21 0.40 -1.21; Re 0.76 -2.12 -1.21; Re -2.05 -1.91 -1.09; Re -0.63 -2.73 1.09; Re 0.63 2.73 -1.09; Re 2.05 1.91 1.09; Re 0.66 -0.38 -3.29; Re -0.66 0.38 3.29"}, "path": {"about": "Energies here are r²SCAN's with the quicker settings, over form A, which is the lowest with the final ones. These hops can be repeated without end, and each round advances the guest by 2.23 Å along [0 0 1] on average.", "forms": {"A": {"energy, eV": 0.0, "form": "The guest is on a site of Re, 0.01 Å from its centre. Empty site: Re (3.9 Å from the guest)."}, "B": {"energy, eV": 0.04, "form": "The guest is on a site of Re, 0.01 Å from its centre. Empty site: Re (2.8 Å from the guest)."}, "C": {"energy, eV": 0.1, "form": "The guest is on a site of Re, 0.04 Å from its centre. Empty site: Re (2.7 Å from the guest)."}}, "hops": [{"from": "A", "to": "B", "in which": "an atom of Re moves 2.66 Å", "top, eV": 1.91}, {"from": "B", "to": "C", "in which": "an atom of Re moves 2.63 Å", "top, eV": 1.97}, {"from": "C", "to": "C", "in which": "the guest moves 2.69 Å", "top, eV": 2.59}, {"from": "C", "to": "B", "in which": "an atom of Re moves 2.63 Å", "top, eV": 1.97}, {"from": "B", "to": "A", "in which": "an atom of Re moves 2.66 Å", "top, eV": 1.91}]}, "run_times": ["r²SCAN relaxation of the perfect supercell, in our DFT code (96 atoms): 49 s on 16 vCPUs (AMD EPYC).", "r²SCAN single points at the full cutoff, on the fine mesh with a search for lower electronic states, and on the coarse mesh, in our DFT code, 7 runs (95 to 96 atoms): 36 to 47 s each on one H100.", "single points in PBEsol, RPBE, optB86b-vdW, in our DFT code, 4 runs (95 to 96 atoms): 10 to 28 s each on one H100.", "relaxations of a reference crystal or molecule in each functional, in our DFT code, 4 runs (1 to 2 atoms): 8 to 21 s each on 8 vCPUs (AMD EPYC).", "a search for forms and paths with the learned potential PET-OMat-S 1.0, which only proposes structures (95 atoms): 212 s on 8 vCPUs (AMD EPYC).", "a stretch of the search for the lowest path, which is many r²SCAN relaxations and elastic bands, in our DFT code (95 atoms): 93 s on one H100.", "a search for single sites' forms with the learned potential PET-OMat-S 1.0, which only proposes structures, 2 runs (95 to 96 atoms): 43 to 129 s each on 4 vCPUs (AMD EPYC).", "r²SCAN relaxations of one site, in our DFT code, 2 runs (95 to 96 atoms): 41 to 198 s each on 8 vCPUs (AMD EPYC, AMD EPYC 9755)."]}